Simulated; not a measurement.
{"formula": "Ag2In2GeO6", "space_group": "C2/m", "property": "band gap", "method": {"name": "HSE06, without phonons or spin–orbit coupling, but for the values that name the coupling", "program": "dft", "known_error": "In our tests on 80 compounds of Cu or Ag, HSE06 missed the measured gap by 0.35 eV on average, and was usually too narrow."}, "notes": ["HSE06's band edges were sought on its k-mesh, at points where the ground state's bands lie at or near their edges, and where its own levels pointed to a narrower gap. So a place that symmetry doesn't fix is usually taken from those bands, and is only rough.", "Coordinates of k are in the reciprocal axes of the conventional cell."], "structure": {"cell": {"a": 5.431, "b": 9.468, "c": 6.268, "beta": 96.61}, "sites": [["Ag", "4g", 0, 0.1563, 0], ["In", "4h", 0, 0.3368, 0.5], ["Ge", "2c", 0, 0, 0.5], ["O", "4i", 0.3133, 0, 0.659], ["O", "8j", 0.123, 0.1524, 0.3308]], "relaxed_in": "r²SCAN", "starting_structure": "a calculated one from the Alexandria database"}, "values": {"band_gap_eV": 1.94, "gap_type": "indirect", "valence_top_at": "near k = (0.16, 0, −0.35)", "conduction_bottom_at": "Γ", "least_direct_gap_eV": 2.06, "least_direct_gap_at": "Γ", "band_gap_with_spin_orbit_eV": 1.93}, "ground_state": {"method": "r²SCAN", "program": "dft", "energy_above_hull_meV_per_atom": 70, "band_gap_eV": 0.99, "magnetic_order": "none"}, "notes_on_the_results": {"notes": ["The gap with spin–orbit coupling is HSE06's, less the 0.01 eV that the coupling takes from the gap in r²SCAN on this structure."]}, "run_times": {"this_property": ["HSE06 single point with band energies (11 atoms, 90 k-points, bands at 3 k-points): 30 s on 16 vCPUs (AMD EPYC).", "r²SCAN+SOC single point with band energies (11 atoms, 90 k-points, with a search for the band edges over many further k-points): 21 s on 16 vCPUs (AMD EPYC).", "Together these used 14 vCPU-minutes.", "Of these, the runs added for a study of the band edges with spin–orbit coupling (methods run: r²SCAN+SOC) used 5.6 vCPU-minutes.", "A calculation may also rest on runs that weren't added for it."]}}